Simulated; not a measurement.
{"material": "amorphous Hf₅₁Ti₂₇Si₂₂ oxide", "nominal_atomic_percent": {"Hf": 17.0, "O": 66.67, "Si": 7.33, "Ti": 9.0}, "how_its_cells_were_made": "The learned potential PET-MAD-S 1.6 cooled 6 melts of about 100 atoms (starting temperature 3800 to 4400 K) at 85 to 97 K/ps, with its pressure corrected to DFT's, to 45% of their starting temperature, and then to 300 K in a few ps. VASP, in r²SCAN+rVV10 without spin, then relaxed each glass's atoms and volume at 0 K. Springs kept the hot anions from pairing. So fast a quench leaves more disorder than a real glass has, and the composition may really crystallise or unmix.", "cell": "Number 4 of 6. One cell's values scatter about the glass's.", "atoms_in_the_cell": {"Hf": 17, "O": 66, "Si": 7, "Ti": 9}, "structure": {"method": "A learned potential's quench, last relaxed in r²SCAN+rVV10 by our DFT code.", "cubic_cell_side_angstrom": 10.7, "positions_angstrom": {"Hf": [[1.68, 2.74, 9.98], [7.95, 4.3, 7.38], [6.25, 8.39, 2.61], [1.09, 7.5, 0.36], [4.42, 8.87, 5.4], [8.87, 1.43, 9.77], [9.69, 4.71, 10.09], [4.27, 3.16, 1.09], [3.24, 6.84, 8.48], [1.02, 7.24, 3.85], [2.88, 1.33, 7.16], [5.83, 2.47, 9.22], [8.52, 8.36, 9.79], [6.44, 5.75, 0.55], [9.09, 6.69, 1.9], [6.89, 6.11, 4.85], [9.97, 4.3, 4.47]], "O": [[8.5, 5.1, 5.62], [5.03, 7.5, 1.25], [4.73, 1.09, 7.96], [7.58, 5.94, 9.35], [9.76, 6.19, 3.71], [5.56, 4.61, 5.05], [7.54, 7.65, 0.71], [3.64, 2.88, 6.15], [5.95, 3.83, 0.1], [10.02, 9.55, 6.62], [8.82, 10.17, 10.57], [4.96, 9.65, 9.56], [3.53, 0.16, 5.37], [9.89, 6.99, 10.54], [5.1, 1.35, 0.14], [5.9, 9.85, 6.34], [2.55, 8.56, 4.52], [7.11, 6.38, 2.78], [7.73, 1.67, 0.76], [4.36, 2.0, 2.76], [3.45, 10.15, 0.82], [2.29, 3.78, 1.26], [2.32, 0.6, 9.15], [0.15, 3.11, 2.68], [0.14, 9.21, 4.28], [6.93, 0.94, 3.26], [6.91, 8.38, 8.53], [1.33, 5.11, 3.58], [8.02, 7.83, 5.28], [5.17, 6.44, 9.29], [4.51, 5.18, 1.6], [1.04, 4.7, 9.55], [8.16, 9.08, 2.93], [9.78, 4.78, 8.06], [1.47, 0.8, 3.35], [7.91, 3.2, 9.17], [5.05, 9.81, 3.54], [9.39, 7.57, 8.14], [1.2, 0.47, 6.2], [9.97, 1.05, 8.15], [5.94, 2.05, 5.27], [3.93, 8.1, 7.17], [8.41, 0.14, 5.33], [1.39, 7.68, 8.71], [2.65, 5.38, 7.4], [5.43, 7.49, 4.37], [10.12, 1.84, 4.68], [2.46, 7.08, 2.2], [0.08, 7.85, 2.1], [7.08, 0.78, 8.8], [2.93, 6.65, 10.57], [1.6, 2.75, 7.93], [10.25, 2.79, 10.4], [1.13, 9.41, 0.03], [5.88, 3.55, 7.46], [1.59, 1.31, 0.71], [8.37, 2.57, 6.41], [0.59, 6.98, 5.89], [9.65, 0.68, 2.38], [8.31, 5.05, 0.93], [6.21, 9.98, 1.21], [3.68, 3.11, 9.84], [6.62, 6.12, 6.98], [0.46, 4.0, 5.95], [0.16, 5.3, 1.24], [8.27, 3.36, 3.73]], "Si": [[3.7, 6.58, 1.33], [5.16, 3.35, 5.97], [2.13, 10.68, 10.68], [4.95, 10.43, 0.27], [0.04, 1.54, 3.17], [1.1, 4.36, 2.16], [6.5, 6.79, 8.42]], "Ti": [[7.96, 0.26, 1.72], [5.15, 0.92, 3.89], [0.14, 7.99, 7.3], [9.97, 0.7, 6.44], [5.88, 10.27, 8.07], [1.05, 4.5, 7.55], [1.73, 10.27, 4.64], [8.95, 9.18, 4.71], [7.88, 1.96, 4.7]]}}, "density": {"method": "The volume that VASP's r²SCAN+rVV10 gave after the learned potential's quench.", "known_error": "It was 4% from the measured density (root mean square) in 45 oxide glasses and dense films.", "g_per_cm3": 6.4}, "thermal_conductivity": {"method": "Calculated by the harmonic theory of Allen and Feldman, in r²SCAN+rVV10 without spin, by our plane-wave PAW DFT code. That relaxed the cell's atoms again at its volume, to 0.003 eV/Å, and found its force constants by perturbation theory, at 500 eV and Γ. They were interpolated to 4×4×4 wavevectors, with the long-ranged forces of the Born charges. A mode's diffusivity sums its couplings to the others by the heat flux, and we gave that sum's delta function a Gaussian's standard deviation of 1.2 meV, which is four spacings of the lower half of the modes. The modes have Bose–Einstein statistics, and the structure is frozen at every temperature. Anharmonicity, the long free paths of sound waves, any electrons' heat and a film's interfaces are left out.", "known_error": "It usually reads low, and it failed its check on films. For about 55 bulk oxide glasses at room temperature, it gave a median 0.8 of the measured value, and 0.65 to 1.1 for eight in ten. About a quarter of those were measured as diffusivities, which we multiplied by our own heat capacities. For 19 oxide and nitride films the median was 0.8 too, but that range was 0.5 to 1.6, and it predicted the changes between one laboratory's films no better than assuming none. In–Zn and In–Ga–Zn oxides read 0.45 to 0.75, and no oxide of Hf or Zr could be checked. Other temperatures are nearly unchecked, and the cold values can be much lower still, as Si₃N₄'s was at 100 K.", "at_300_k_w_per_m_k": 0.745, "along_x_y_and_z_at_300_k_w_per_m_k": [0.762, 0.742, 0.73], "by_temperature_w_per_m_k": {"100 K": 0.349, "150 K": 0.492, "200 K": 0.602, "250 K": 0.684, "300 K": 0.745, "400 K": 0.825, "500 K": 0.873, "600 K": 0.902}}, "dielectric_response": {"method": "Perturbation theory in r²SCAN+rVV10 by our DFT code, on a shifted 2×2×2 mesh, with the ions' part from the harmonic modes at Γ. One soft mode can dominate that part in a cell.", "known_error": "These weren't themselves checked against measurements. In 356 oxide cells both constants were a median 2% above those of a method in VASP, whose static constant erred by about 25% against measured oxides. That one was 1.6 to 1.8 times too high for five of nine films with much La or Zr, and only 0.4 to 0.6 of the four highest measured constants, those of Nb₂O₅, SrTa₂O₆, LaLuO₃ and a bismuth borate.", "electronic_dielectric_constant": 4.03, "static_dielectric_constant": 17.8, "mean_born_charges_e": {"Hf": 5.03, "O": -2.29, "Si": 3.64, "Ti": 4.47}}, "run_times": ["r²SCAN+rVV10 relaxation, perturbation theory with a field and Allen–Feldman sums in our DFT code (99 atoms): 641 s on 16 vCPUs (AMD EPYC)."]}